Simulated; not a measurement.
{"formula": "MoN", "space_group": "P6_3/mmc", "property": "plasma frequency and Fermi velocity", "method": {"name": "r²SCAN", "program": "The DFT code and BoltzTraP2 26.3.1", "known_error": "In our tests on 28 metals, its plasma frequencies missed the measured ones by 13% in the median and were mostly too high, most of all in the magnets Fe and FeSn, at 1.7 and 2.6 times the measured."}, "notes": ["BoltzTraP2 interpolated the bands from 224 irreducible k-points. The sums over the Fermi surface are at 300 K, without spin–orbit coupling. The plasma frequency is Drude's, unscreened. All electrons are taken to have one mean free path λ, which isn't calculated. Correlations that make electrons heavier are left out."], "caution": "The crystal's structure or ground state is in some doubt; see the notes after the results.", "structure": {"cell": {"a": 2.846, "c": 11.391}, "sites": [["Mo", "2a", 0, 0, 0], ["Mo", "2b", 0, 0, 0.25], ["N", "4f", "1/3", "2/3", 0.1301]], "relaxed_in": "r²SCAN", "starting_structure": "a calculated one from the Materials Project"}, "values": {"plasma_frequency_eV": 6.87, "rms_fermi_velocity_1e5_m_per_s": 7.29, "resistivity_times_mean_free_path_1e-16_ohm_m2": 7.86, "lowest_plasma_frequency_eV": 3.41, "highest_plasma_frequency_eV": 8.06, "resistivity_times_mean_free_path_along_best_axis_1e-16_ohm_m2": 5.85, "resistivity_times_mean_free_path_along_worst_axis_1e-16_ohm_m2": 25.1}, "ground_state": {"method": "r²SCAN", "program": "dft", "energy_above_hull_meV_per_atom": 47, "magnetic_order": "none"}, "notes_on_the_results": {"notes": ["The plasma frequency is 8.06 eV in the ab plane and 3.41 along c, with a root mean square of 6.87.", "The resistivity times λ is 5.85 × 10⁻¹⁶ Ω m² in the ab plane and 25.1 along c, with a harmonic mean of 7.86.", "The remaining notes are on the crystal's structure and ground state.", "Another structure of this formula, a measured one (COD 1532798) in space group P6_3mc, lies 14 meV per atom below the crystal."]}, "run_times": {"this_property": ["r²SCAN single point with band energies, 2 runs (8 atoms, 784 k-points): 19 s (bands at 90 k-points) and 24 s (bands at 224 k-points) on 4 vCPUs (AMD EPYC).", "r²SCAN single point with band energies (8 atoms, 784 k-points, bands at 320 k-points): 6 s on 16 vCPUs (Intel Xeon).", "BoltzTraP2, band interpolation and Boltzmann transport, 2 runs (8 atoms, 8 bands): 19 s (90 irreducible k-points) and 21 s (224 irreducible k-points) on 4 vCPUs (AMD EPYC).", "Together these used 7.1 vCPU-minutes."]}}